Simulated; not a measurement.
{"formula": "Ba4TiN4", "space_group": "P-1", "property": "point defect", "of": {"defect": "Al on Ti's site"}, "method": {"name": "r²SCAN supercell at one k-point, searched from several starting structures in PBEsol, corrected for its size, and set against HSE06's band edges", "program": "VASP 6.6.1, with our DFT code for the band edges and the permittivity, and pydefect 0.10.1 for the correction", "known_error": "Twenty-four acceptors' levels were 0.26 eV from measured ones on average, and mostly too deep; formation energies were 0.5 eV off for Schottky and Frenkel pairs, nearly all in halides, and a like calculation of neutral oxygen vacancies was 0.8 eV off."}, "notes": ["Charges from +3 to −1 were calculated, in a supercell of 54 atoms whose images lie 10.7 Å apart. There, at one mean-value k-point, away from Γ, VASP relaxed 18 defect structures with PBEsol, and then, with r²SCAN, the best at each charge that the defect held. A relaxation stops, often at its first step in the second functional, once it is predicted to gain under 4 meV more in the first or 8 meV in the second, and that gain is counted. One that runs out of steps may have up to 50 meV left. The size correction (after Kumagai and Oba) uses a static permittivity of 21 to 31 by axis.", "The remaining notes are on the crystal's structure and ground state.", "The gap in r²SCAN is typically 20 to 30% too narrow, by our tests."], "caution": "Some of these results are doubtful; see the notes after them.", "values": {"host_band_gap_eV": 1.67, "stable_charges": null, "transition_levels": [{"charges": "+2/+1", "above_valence_band_eV": null, "below_conduction_band_eV": null}, {"charges": "+1/-1", "above_valence_band_eV": null, "below_conduction_band_eV": null}], "formation_energy_with_fermi_level_at_valence_band_top_eV": {"+2": 0.44, "+1": null, "-1": 1.78}, "formation_energy_with_fermi_level_in_mid_gap_eV": null, "growth_for_these_energies": {"chemical_potentials_from_elements_at_0_K_eV": {"Al": -2.73, "Ti": -4.39}, "in_equilibrium_with": ["the phases into which the crystal would decompose, in its place", "solid Ba₁₂N₇ from our own calculations", "solid BaN₂ from the Materials Project", "solid Ba₅Ti₂N₆ from the Materials Project", "solid Ba₃Al₂N₄ from the Materials Project"]}, "unpaired_electrons": {"+2": 1, "+1": 0, "-1": 0}}, "structure": {"cell": {"a": 6.716, "b": 6.79, "c": 9.646, "alpha": 72.2, "beta": 79.42, "gamma": 66}, "sites": [["Ba", "2i", 0.2114, 0.005, 0.0617], ["Ba", "2i", 0.2471, 0.7304, 0.4604], ["Ba", "2i", 0.2697, 0.0766, 0.6542], ["Ba", "2i", 0.2914, 0.5245, 0.8797], ["Ti", "2i", 0.2312, 0.3381, 0.2562], ["N", "2i", 0.035, 0.1746, 0.3177], ["N", "2i", 0.0755, 0.6388, 0.1373], ["N", "2i", 0.4004, 0.3141, 0.4113], ["N", "2i", 0.4591, 0.1807, 0.1267]], "relaxed_in": "r²SCAN", "starting_structure": "a calculated one from the Materials Project"}, "ground_state": {"method": "r²SCAN", "program": "our DFT code", "energy_above_hull_meV_per_atom": 44, "magnetic_order": "none"}, "notes_on_the_results": {"notes": ["Aligned by the mean electrostatic potential, HSE06's valence-band top lies 0.43 eV below r²SCAN's, and its conduction-band bottom 0.16 eV above r²SCAN's, whose gap is 1.09 eV with the supercell's settings. Unless it is said below, a deep level stays put while those edges move, so its depth changes by that edge's shift.", "At a charge of −1, it has 4 N at 1.95 to 2.02 Å, where Ti had 4 N at 1.96 Å. At a charge of +2, with one unpaired electron and 81% of the atoms' spin on two N, it has 4 N at 1.83 to 2.02 Å, where Ti had 4 N at 1.96 Å, and lies 0.4 Å off the site, and one N atom has moved 1.8 Å off its site, and two N have formed a bond of 1.39 Å.", "By these energies the crystal can't form from N₂ at 1000 K and 1 bar (−1.03 eV for N), so, of the growths that its competing phases allow, the one that needs the least of that gas is taken, whether or not it is the best. These energies put the crystal 44 meV per atom above its competing phases of other formulas, so it is taken as level with them, which narrows the chemical potentials' range or fixes them.", "The following capture's numbers are only for information, and aren't settled, since one of its two states is never stable. At a charge of 0 the defect can capture an electron from the conduction-band bottom, which frees 1.44 eV. The atoms then move, by 2.3 amu^½ Å in mass-weighted distance, and give 0.44 eV to phonons, so the emission peaks at 1.01 eV. Of that relaxation, 0.17 eV is the correction for the cell's size, mostly for the ions' polarisation beyond it. The motion and its forces are only those within the cell. By the forces that set off that motion, the phonons' mean energy is 48 meV, and so the Huang–Rhys factor is 9.1. That makes the band 0.34 eV wide at half its height in the cold, and 0.40 eV at 300 K. The two states' parabolas cross 0.58 eV up, which is the classical barrier to capture without light. Any error in HSE06's gap passes into these energies. This capture is at the level (0/−1), 0.23 eV above the valence-band top and 1.44 eV below the conduction-band bottom. That isn't among the levels above, since the state at a charge of 0 misses being stable by 0.22 eV where it comes nearest. In that state the hole traps itself. It is shared by two N, which close from 3.05 to 2.81 Å and hold 30% of its orbital each.", "The closed shell at a charge of +1 came out unstable beside a stable open one, from whose structure it wasn't started. So a lower form or spin of it may have been missed, and its energy and levels aren't settled. That charge may be the lowest in mid-gap, so the energy there isn't settled.", "These numbers aren't settled, and are only for information. The charges that came out stable are +2 and −1. With the Fermi level at the valence-band top, the formation energy came out at 1.00 eV at a charge of +1. Counted from the valence-band top, the runs put the level (+2/−1) at 0.45 eV. In mid-gap the formation energy came out at 0.95 eV.", "With the Fermi level at the valence-band top, the formation energy is 1.56 eV at a charge of 0. By these runs that charge is never stable.", "Its structure at a charge of +1 isn't described here, and may differ by bonds that are broken or made. Only the nearest neighbours are listed, so longer bonds may be left out."]}, "run_times": {"this_property": ["Our DFT code, r²SCAN single point (18 atoms, 24 k-points): 18 s on 4 vCPUs (Intel Xeon).", "Our DFT code, HSE06 single point with band energies (18 atoms, 48 k-points, bands at 1 k-point): 2.6 min on 32 vCPUs (Intel Xeon).", "Our DFT code, r²SCAN single point with band energies (18 atoms, 60 k-points, bands at 4 k-points): 10 s on 16 vCPUs (Intel Xeon).", "Our DFT code, r²SCAN DFPT Γ-point phonons, permittivity and Born charges with their ground state (18 atoms, 75 k-points, further k-points of its own for the field's response): 91 s on 16 vCPUs (AMD EPYC).", "pydefect, finite-size charge corrections, 23 runs: 2 to 5 s each on 4 vCPUs (Intel Xeon), summing to 74 s.", "Its runs, timed or not, include those on the perfect crystal, and any on an element, but not those behind its hull of competing phases."]}}